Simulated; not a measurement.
{"formula": "Sr6Ag2N", "space_group": "P2_1/c", "property": "orbital make-up of the electronic states", "method": {"name": "r²SCAN, with Löwdin's projections of the states", "program": "our DFT code", "known_error": "In our tests on 61 crystals, our DFT code and VASP agreed within 0.05 eV on a centre and 1 point on a share nine times in ten, but another choice of orbitals often changes a share by 10 to 60% of itself, and typically moves a centre by 0.1 eV, or by 0.3 for an early metal's d and 0.7 for a metal's p."}, "notes": ["Our DFT code projects the states on free atoms' orbitals, made orthogonal by Löwdin's method, and our own script averages over energy, so counts and shares are approximate.", "A shell's centre is the mean energy of the middle 80% of its filled states, over all its element's atoms, and its marks are the means around their 10% and 90% points. Its count includes its share of the bonds, so a formally empty shell has one too.", "What a shell has below the lowest energy that is counted, as in the 2s bands of N, O and F, is left out, so its count can be short.", "Energies are from the Fermi level, and states are counted down to −12 eV. A shell may have gaps between its marks, so its centre is a mean and needn't be a level. Weight in a distant band can pull a mark far out, and the centre too.", "Densities of states are of both spins, and are converged to about 5%, except beside narrow peaks and in dips. Those at the Fermi level are averaged over about 0.1 eV, so beside a steep edge they take in its tail.", "The rest of the states lies in shells that aren't named, such as most elements' outer s, or in no orbital, as between the atoms. Most metals' empty p shells aren't projected on, so their neighbours' counts and shares take in part of that weight.", "The empty d shell of Sr is projected on for the shares, and not for the counts.", "The d shell of Sr is wide enough to take in part of the neighbours' states, so its weight at the Fermi level can be too high."], "values": {"filled_shells": {"Ag 4d": {"electrons_per_atom": 9.9, "centre_eV": -4.96, "lower_mark_eV": -5.0, "upper_mark_eV": -4.9}, "N 2p": {"electrons_per_atom": 4.9, "centre_eV": -2.27, "lower_mark_eV": -2.6, "upper_mark_eV": -1.3}}, "states_at_the_fermi_level_per_eV_per_atom": 0.59, "mean_states_per_eV_per_atom_in_ranges_from_the_fermi_level": {"−1.5 to 0 eV": 0.49, "−0.3 to 0 eV": 0.45, "0 to 0.3 eV": 0.71, "0 to 1.5 eV": 0.86}, "shares_at_the_fermi_level_percent": {"Sr 4d": 66, "N 2p": 3, "Ag 4d": 1, "the rest": 30}, "states_at_the_fermi_level_per_eV_per_atom_of_its_element": {"Sr 4d": 0.58, "Ag 4d": 0.021, "N 2p": 0.14}}, "structure": {"cell": {"a": 7.396, "b": 8.127, "c": 12.736, "beta": 124.2}, "sites": [["Sr", "4e", 0.1232, 0.0286, 0.2341], ["Sr", "4e", 0.2102, 0.7142, 0.0545], ["Sr", "4e", 0.3471, 0.1632, 0.0527], ["Ag", "4e", 0.2871, 0.0961, 0.7507], ["N", "2a", 0, 0, 0]], "relaxed_in": "r²SCAN", "starting_structure": "a calculated one from the Alexandria database"}, "ground_state": {"method": "r²SCAN", "program": "our DFT code", "energy_above_hull_meV_per_atom": 11, "magnetic_order": "none"}, "notes_on_the_results": {"notes": ["Within 1.5 eV of the Fermi level the density of states, per eV and atom and averaged over about 0.1 eV, is highest (1.06) at +1.20 eV. Within 1.5 eV of the Fermi level it is lowest (0.26) at the lower end of that range."]}, "run_times": {"this_property": ["Our DFT code, r²SCAN single point with density of states, 2 runs (18 atoms, 100 k-points, 504-point k-mesh for the density of states): 83 to 96 s each on 16 vCPUs (AMD EPYC).", "Of these, the runs added for the analysis of the shells (methods run: r²SCAN) used 22 vCPU-minutes.", "Of these, the runs added for the analysis of the Fermi level (methods run: r²SCAN) used 26 vCPU-minutes.", "A calculation may also rest on runs that weren't added for it."]}}